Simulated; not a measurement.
{"formula": "Pd4Si", "space_group": "Cmmm", "property": "surface energy and work function", "of": {"face": "(0 1 0)", "termination": "2 Pd, with Si at 1.42 Å beneath it as cut"}, "method": {"name": "r²SCAN on a slab", "program": "dft", "known_error": "In our r²SCAN tests, work functions were 0.2 eV too low on average and up to 0.7 (37 faces of 16 crystals), and five elements' mean surface energies within 21% of measurement; compounds' are untested."}, "notes": ["The surface stress is rough: in our test on one face of a metal, it went from 0.8 to 1.9 N/m with the mesh and the thickness.", "The cut breaks 51.8 Pd–Pd (2.84 to 2.89 Å) bonds per nm², for the two new faces together.", "The slab is bare and stoichiometric. A learned potential (PET-OMat) chose its cut and starting positions, from which r²SCAN relaxed it. A reconstruction may have been missed, and no other thickness was tried."], "structure": {"cell": {"a": 3.986, "b": 9.819, "c": 3.871}, "sites": [["Pd", "4i", 0, 0.3569, 0], ["Pd", "4j", 0, 0.1452, 0.5], ["Si", "2a", 0, 0, 0]], "relaxed_in": "r²SCAN", "starting_structure": "a calculated one from the Alexandria database", "slab": {"atoms": 30, "thickness_A": 14.7, "surface_cell": {"a": 5.56, "b": 5.56, "gamma": 88.3}}}, "values": {"surface_energy_J_per_m2": 1.37, "work_function_eV": 4.8, "tensile_surface_stress_averaged_over_directions_N_per_m": 2.2, "outer_atoms_move_out_from_slab_middle_A": {"Pd": -0.12}}, "ground_state": {"method": "r²SCAN", "program": "dft", "energy_above_hull_meV_per_atom": 20, "magnetic_order": "none"}, "notes_on_the_results": {"notes": ["Relaxing doubles the face's cell."]}, "run_times": {"this_property": ["The learned potential PET-OMat, first guess at the structure, which DFT may not use (5 atoms): 15 s on 4 vCPUs (AMD EPYC).", "The learned potential PET-OMat, screening and relaxations of candidate slabs, 3 runs (at most 112 atoms): from 25 s (1 face) to 3.9 min (13 faces) on 16 vCPUs, summing to 5.0 min.", "r²SCAN relaxation in a fixed cell, 2 runs (cell with vacuum, 4 steps): 30 s (30 atoms, 49 k-points) and 43 s (40 atoms, 40 k-points) on 16 vCPUs (AMD EPYC).", "r²SCAN single point, 3 runs: from 19 s (10 atoms, 1,428 k-points) to 69 s (40 atoms, 84 k-points, cell with vacuum) on 16 vCPUs (AMD EPYC), summing to 2.0 min.", "r²SCAN single point, 5 runs: from 14 s (5 atoms, 3,332 k-points) to 76 s (20 atoms, 154 k-points, cell with vacuum) on 4 vCPUs, summing to 3.8 min.", "r²SCAN relaxation in a fixed cell (20 atoms, 100 k-points, cell with vacuum, 6 steps): 68 s on 4 vCPUs (Intel Xeon 6975P-C).", "r²SCAN relaxation in a fixed cell (20 atoms, 70 k-points, cell with vacuum, 3 steps): 3 s on one H100 GPU.", "Together these used 2.5 vCPU-hours and 3 s of an H100.", "These runs were for 4 cuts of its faces together."]}}